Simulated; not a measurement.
{"film": "amorphous La₂Hf₂O₇", "guest": "Ca", "charge": "+2", "method": "Plane-wave PAW DFT in our DFT code, at Γ, in fixed periodic cells with one added atom of the guest. Many starts were proposed by a learned potential, and r²SCAN found every structure here, with a cutoff of 330 eV, coarse grids and a held total spin. Energies are single points at those structures, with a free spin and the program's search for lower electronic states, in r²SCAN, r²SCAN+rVV10 and PBEsol at 570 eV, and in HSE06 and DD-PBE0 at 510 eV. (The cutoffs are smooth, and the program's warnings quote their upper ends, 10% higher.) Another method may prefer another site, spin or path than r²SCAN's. DD-PBE0 is PBE0 with 1/ε∞ of exact exchange, here 0.24. A full shell with a wide gap was tested for a magnetic state only in r²SCAN. There is no spin–orbit coupling, and no thermal or zero-point term. A cell's highest filled and lowest empty Kohn–Sham levels are given where they lie at the guest, shifted for its images, which can put them outside the gap.", "cells": "The film is modelled by 6 periodic cells, with no surface, which were chosen from 8 for a low energy and a wide gap. First the learned potential PET-MAD-S 1.6 quenched them from the melt at a median rate of about 80 K/ps, with springs to keep hot anions from pairing. r²SCAN, in an earlier build of our DFT code, then aged each by keeping whichever of over 100 local disturbances lowered it, and r²SCAN+rVV10 relaxed it to zero stress. This record uses 2 of them.", "check_against_measurements": "This film and charge haven't been checked. In the method's main check, which it missed, singly charged ions' barriers in SiO₂ and As₂Se₃ were about a quarter too low. Six looser comparisons were from 56% too low to 31% too high, and four disputed or doubtful measurements were missed by factors of 2 to 9.", "known_errors": "Cells' barriers scatter by a median 21% of their mean. A missed chain leaves a barrier too high, and a missed site too low. Searched twice as hard from another seed, 11 barriers under 2.8 eV moved by a mean of 7% (37% at worst). Higher ones are usually too high: 11 moved by a mean of 12% (39% at worst), mostly downwards. The RPA, at r²SCAN's structures, differed from 113 full shells' barriers by a mean of 4%, and VASP's r²SCAN from 14 barriers by 1%. In cells four times as large, 9 barriers at charge +1 moved by a mean of 1.4%, and 3 other saddles weren't found again. Real films have rarer and deeper traps, and other defects, than a few small cells do.", "film_alone": {"atoms_in_a_cell": {"Hf": 20, "La": 20, "O": 70}, "density_g_per_cm3": 7.73, "r²SCAN_permittivity_at_Γ_as_a_median_of_three_cells": {"static": 21.91, "optical": 4.13}, "gap_at_Γ_eV": {"r²SCAN": 4.1, "r²SCAN+rVV10": 4.03, "PBEsol": 3.6, "HSE06": 5.19, "DD-PBE0": 5.84}}, "definitions": "A cell's barrier is the highest top on the lowest chain of hops found that takes the guest from its lowest site to a site at least 10 Å away, and counts from the lowest site. The search, in r²SCAN, pulled the guest from the low sites in many directions, ran elastic bands between some of them, converged the saddles that mattered, and relaxed to both sides of each. The other methods were run only at the first site and r²SCAN's one or two highest tops, so they can miss their own highest. It's that atom's own barrier, with no field and no other defect. The charge is the whole cell's, and the barrier has no correction for its images. The film's strain energy is that of its atoms as they stand, with the guest taken away, over the untouched film. Its lasting change compares the last site with the first, each emptied and relaxed. Two of the film's atoms count as bonded up to 0.33 Å over their covalent radii's sum, unless both are Si, Ge, B or P and they share two or more N, O or C neighbours. A bond is listed as broken or made only if their distance also changes by over 0.5 Å, and a metal's contacts with metals, Si or Ge aren't listed.", "this_charge's_mean_energy_over_the_stablest_at_mid-gap_eV": {"r²SCAN": 0.0, "HSE06": 0.0}, "mean_barrier_eV": {"r²SCAN": 2.87, "r²SCAN+rVV10": 2.87, "PBEsol": 2.68, "HSE06": 2.96, "DD-PBE0": 2.96}, "methods_spread_percent_of_r²SCAN's": 10, "methods_agree_on_the_cells'_order": true, "rates": {"about": "log₁₀ of the rate a second of such a move, from each method's mean barrier, with an assumed prefactor of 10¹³ a second, no field, and the film and the charge unchanged. An error of 0.2 eV is 1.5 powers of ten at 400 °C.", "100 °C": {"r²SCAN": -25.8, "r²SCAN+rVV10": -25.8, "PBEsol": -23.2, "HSE06": -27.0, "DD-PBE0": -27.0, "r²SCAN's_slowest_and_fastest_cells": [-36.9, -14.6]}, "400 °C": {"r²SCAN": -8.5, "r²SCAN+rVV10": -8.5, "PBEsol": -7.1, "HSE06": -9.2, "DD-PBE0": -9.2, "r²SCAN's_slowest_and_fastest_cells": [-14.6, -2.3]}}, "by_cell": {"cell 1": {"search": "5 paths that a learned potential proposed, 243 pulls and 11 bands met 87 sites and 25 converged saddles, in 9,645 force calls, of which the last 3,679 gained little or nothing.", "barrier_eV": {"r²SCAN": 2.04, "r²SCAN+rVV10": 2.03, "PBEsol": 1.93, "HSE06": 2.15, "DD-PBE0": 2.14}, "r²SCAN": {"lowest_site": {"film's_bonds_changed": {"broken": {"Hf–O": 1, "La–O": 8}, "made": {"Hf–O": 1, "La–O": 6}}, "neighbours_Å": "O 2.25, O 2.31, O 2.34, O 2.34, O 2.54, O 2.57, La 3.49", "guest's_Bader_charge_e": 1.55, "cell's_moment_μB": 0, "film's_strain_energy_eV": 2.6, "atoms_within_3.6_Å_of_the_guest_xyz": "O 0.52 1.92 -1.05; O -1.69 0.05 -1.57; O -1.70 1.32 0.91; O 1.10 0.50 2.01; O 2.51 -0.02 -0.42; O -1.76 -1.74 0.68; Hf -2.95 -0.23 -0.10; La 0.71 2.84 1.34; Hf 2.86 -0.38 1.59; Hf 2.46 1.77 -1.55; La 0.68 -3.21 -1.19; La -0.85 1.52 -3.12"}, "highest_top": {"distance_from_the_lowest_site_Å": 9.5, "film's_bonds_changed_since_then": {"broken": {"La–O": 3}, "made": {"La–O": 3}}, "neighbours_Å": "O 2.25, O 2.28, O 2.30, O 2.30", "guest's_Bader_charge_e": 1.6, "cell's_moment_μB": 0, "film's_strain_energy_eV": 5.03, "atoms_within_3.6_Å_of_the_guest_xyz": "O 1.91 -0.77 0.90; O -0.60 -2.17 0.34; O -2.14 0.69 0.46; O -0.57 1.34 -1.78; O 0.60 1.71 2.46; O -0.47 -1.18 2.95; Hf -2.53 1.27 -1.56; La 1.45 -2.93 0.27; La -1.64 1.38 2.71"}, "hops": [{"top_eV": 1.81, "neighbours_at_the_top_Å": "O 2.21, O 2.31, O 2.32, O 2.38, O 2.46, La 3.12", "next_site_eV": 0.98, "neighbours_there_Å": "O 2.18, O 2.27, O 2.30, O 2.37, O 2.40", "guest_moves_Å": 3.5, "film's_largest_move_Å": 2.3, "lesser_sites_passed": 4}, {"top_eV": 1.59, "neighbours_at_the_top_Å": "O 2.10, O 2.15, O 2.21, O 2.42, La 3.00", "next_site_eV": 0.38, "neighbours_there_Å": "O 2.16, O 2.30, O 2.31, O 2.32, O 2.44", "guest_moves_Å": 2.7, "film's_largest_move_Å": 0.9}, {"top_eV": 1.87, "neighbours_at_the_top_Å": "O 2.08, O 2.14, O 2.25, O 2.65, O 2.69", "next_site_eV": 1.23, "neighbours_there_Å": "O 2.14, O 2.24, O 2.25, O 2.25, O 2.38, La 2.98", "guest_moves_Å": 2.7, "film's_largest_move_Å": 1.4, "lesser_sites_passed": 1}, {"top_eV": 1.69, "neighbours_at_the_top_Å": "O 2.12, O 2.32, O 2.58, O 2.63, O 2.75, La 2.94", "next_site_eV": 0.61, "neighbours_there_Å": "O 2.19, O 2.29, O 2.30, O 2.36, O 2.62", "guest_moves_Å": 2.6, "film's_largest_move_Å": 0.6}, {"top_eV": 1.64, "neighbours_at_the_top_Å": "O 2.15, O 2.25, O 2.29, O 2.35, O 2.81, La 3.02", "next_site_eV": 1.41, "neighbours_there_Å": "O 2.15, O 2.25, O 2.34, O 2.34, O 2.39, O 2.62", "guest_moves_Å": 1.6, "film's_largest_move_Å": 1.3, "lesser_sites_passed": 2}, {"top_eV": 2.04, "neighbours_at_the_top_Å": "O 2.25, O 2.28, O 2.30, O 2.30", "next_site_eV": 1.05, "neighbours_there_Å": "O 2.30, O 2.35, O 2.42, O 2.52, O 2.59, O 2.76", "guest_moves_Å": 2.6, "film's_largest_move_Å": 3.4, "lesser_sites_passed": 1}], "film's_bonds_changed_at_the_end": {"broken": {"La–O": 4}, "made": {"La–O": 4}}, "lasting_change_in_the_film_eV": 0.0}}, "cell 2": {"search": "12 paths that a learned potential proposed, 433 pulls and 14 bands met 167 sites and 54 converged saddles, in 21,631 force calls, of which the last 5,301 gained little or nothing. It had gone on from a lower site that was found after it first ended.", "barrier_eV": {"r²SCAN": 3.69, "r²SCAN+rVV10": 3.71, "PBEsol": 3.44, "HSE06": 3.78, "DD-PBE0": 3.78}, "r²SCAN": {"lowest_site": {"film's_bonds_changed": {"broken": {"Hf–O": 1, "La–O": 13}, "made": {"Hf–O": 2, "La–O": 8}}, "neighbours_Å": "O 2.25, O 2.25, O 2.31, O 2.35, O 2.54, La 3.62", "guest's_Bader_charge_e": 1.58, "cell's_moment_μB": 0, "film's_strain_energy_eV": 2.73, "atoms_within_3.6_Å_of_the_guest_xyz": "O 0.56 2.15 -0.35; O 1.14 -0.63 1.84; O -1.75 0.64 1.36; O -0.22 -1.93 -1.31; O 1.16 0.34 -2.23; O -3.20 0.25 -0.85; Hf 0.74 -1.43 -3.04; O -1.30 -2.45 2.08; Hf 1.49 2.36 -2.17; La 2.23 1.30 2.47; La -3.12 -1.37 1.14"}, "highest_top": {"distance_from_the_lowest_site_Å": 7.9, "film's_bonds_changed_since_then": {"broken": {"Hf–O": 1, "La–O": 14}, "made": {"Hf–O": 2, "La–O": 17}}, "neighbours_Å": "O 2.14, O 2.21, O 2.25, O 2.25, O 2.35, Hf 2.77, La 2.93", "guest's_Bader_charge_e": 1.47, "cell's_moment_μB": 0, "film's_strain_energy_eV": 3.62, "atoms_within_3.6_Å_of_the_guest_xyz": "O -0.53 0.84 1.90; O 2.07 -0.48 0.58; O -2.19 -0.17 -0.51; O -0.45 -2.14 -0.56; O -0.13 0.83 -2.19; Hf -1.31 -1.06 -2.20; Hf 1.54 0.55 2.41; La 2.31 1.04 -1.46; Hf -2.49 0.69 1.38; O -1.87 2.47 0.19; O 1.89 2.20 1.19; O 0.49 -1.23 3.09; O -2.37 -1.04 2.45"}, "hops": [{"top_eV": 2.95, "top_is": "the highest point of a pull or a band, as no saddle converged", "neighbours_at_the_top_Å": "O 2.05, O 2.26, O 2.44, O 2.62, O 2.71, O 2.92, La 2.92", "next_site_eV": 1.0, "neighbours_there_Å": "O 2.20, O 2.36, O 2.39, O 2.46, O 2.48, O 2.85", "guest_moves_Å": 3.1, "film's_largest_move_Å": 3.0, "lesser_sites_passed": 1}, {"top_eV": 1.17, "neighbours_at_the_top_Å": "O 2.20, O 2.35, O 2.36, O 2.44, O 2.46, O 2.94", "next_site_eV": 0.06, "neighbours_there_Å": "O 2.26, O 2.27, O 2.34, O 2.34", "guest_moves_Å": 2.1, "film's_largest_move_Å": 1.6, "lesser_sites_passed": 1}, {"top_eV": 3.69, "neighbours_at_the_top_Å": "O 2.17, O 2.22, O 2.24, O 2.27, O 2.64, O 2.73, La 2.77", "next_site_eV": 0.42, "neighbours_there_Å": "O 2.19, O 2.32, O 2.39, O 2.48, O 2.66, O 2.80, O 2.94", "guest_moves_Å": 3.7, "film's_largest_move_Å": 3.2, "lesser_sites_passed": 1}, {"top_eV": 3.69, "neighbours_at_the_top_Å": "O 2.14, O 2.21, O 2.25, O 2.25, O 2.35, Hf 2.77, La 2.93", "next_site_eV": 2.3, "neighbours_there_Å": "O 2.22, O 2.30, O 2.34, O 2.37, O 2.40, O 2.52", "guest_moves_Å": 4.1, "film's_largest_move_Å": 2.0, "lesser_sites_passed": 1}, {"top_eV": 2.82, "neighbours_at_the_top_Å": "O 2.19, O 2.36, O 2.38, O 2.41, O 2.42, O 2.56, La 2.92, O 3.00", "next_site_eV": 2.54, "neighbours_there_Å": "O 2.17, O 2.37, O 2.40, O 2.45, O 2.57, O 2.61, O 2.78, La 2.89", "guest_moves_Å": 0.2, "film's_largest_move_Å": 1.5, "lesser_sites_passed": 1}, {"top_eV": 2.94, "neighbours_at_the_top_Å": "O 2.26, O 2.26, O 2.38, O 2.42, O 2.46, O 2.71, La 2.96, La 3.28", "next_site_eV": 2.32, "neighbours_there_Å": "O 2.20, O 2.26, O 2.27, O 2.38, O 2.39", "guest_moves_Å": 2.1, "film's_largest_move_Å": 1.4, "lesser_sites_passed": 2}], "film's_bonds_changed_at_the_end": {"broken": {"Hf–O": 2, "La–O": 17}, "made": {"Hf–O": 3, "La–O": 15}}, "lasting_change_in_the_film_eV": -0.12}}}, "doubts": ["Some of these results are doubtful; see the notes after them."], "notes_on_the_results": {"doubts": ["In cell 2 the guest leaves the film damaged, so a lower way probably exists, which may be a collective one."]}, "run_times": ["further relaxations at one charge, in r²SCAN at the searches' cutoff, in our DFT code, 2 runs (111 atoms): 85 to 110 s each on one H100.", "a stretch of the search for hops, in r²SCAN at the searches' cutoff, in our DFT code, 6 runs (111 atoms): 415 to 1,184 s each on one H100.", "searches for saddles and their ends with a learned potential, and not DFT, 6 runs (111 atoms): 223 to 548 s each on one shared H100.", "saddles from proposed paths, in r²SCAN at the searches' cutoff, in our DFT code, 3 runs (111 atoms): 76 to 199 s each on one H100.", "bands that could complete a lower chain, in r²SCAN at the searches' cutoff, in our DFT code, 2 runs (111 atoms): 34 to 46 s each on one H100.", "single points in r²SCAN, with the search for lower states, in our DFT code, 9 runs (110 to 111 atoms): 300 to 1,309 s each on 8 vCPUs (AMD EPYC 9755).", "single points in r²SCAN, then r²SCAN+rVV10, then PBEsol, with the search for lower states, in our DFT code, 6 runs (111 atoms): 225 to 329 s each on 8 vCPUs (AMD EPYC 9755).", "single points in HSE06, then DD-PBE0, with the search for lower states, in our DFT code, 6 runs (111 atoms): 20 to 32 s each on one H100.", "relaxations of the film with the guest taken out, in r²SCAN at the searches' cutoff, in our DFT code, 3 runs (110 atoms): 330 to 1,214 s each on 4 vCPUs (AMD EPYC 9755)."]}